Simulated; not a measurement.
{"formula": "Ca4TiN4", "space_group": "P-1", "property": "point defect", "of": {"defect": "interstitial H"}, "method": {"name": "HSE06 supercell at one k-point, with the atoms held where r²SCAN left them after a search in PBEsol, and corrected for its size", "program": "VASP 6.6.1, with our DFT code for the band gap and the permittivities, and pydefect 0.10.1 for the correction", "known_error": "Hydrogen's levels were 0.09 eV from measured ones on average in eight semiconductors."}, "notes": ["Charges from +1 to −1 were calculated, in a supercell of 54 atoms whose images lie 9.8 Å apart. There, at one mean-value k-point, away from Γ, VASP relaxed twelve defect structures with PBEsol, and then, with r²SCAN, the best at each charge that the defect held. A relaxation stops, often at its first step in the second functional, once it is predicted to gain under 4 meV more in the first or 8 meV in the second, and that gain is counted. One that runs out of steps may have up to 50 meV left. The size correction (after Kumagai and Oba) uses a static permittivity of 14.0 to 18.1 by axis.", "Only its likeliest places were calculated, so a lower one may have been missed. Only the nearest neighbours are listed, so longer bonds may be left out.", "The remaining notes are on the crystal's structure and ground state.", "The gap in r²SCAN is typically 20 to 30% too narrow, by our tests."], "caution": "Some of these results are doubtful; see the notes after them.", "values": {"host_band_gap_eV": 2.48, "stable_charges": null, "transition_levels": [{"charges": "+1/-1", "above_valence_band_eV": null, "below_conduction_band_eV": null}]}, "structure": {"cell": {"a": 5.972, "b": 6.009, "c": 8.957, "alpha": 71.69, "beta": 79.55, "gamma": 67.97}, "sites": [["Ca", "2i", 0.2287, 0.4204, 0.3231], ["Ca", "2i", 0.2358, 0.9543, 0.1063], ["Ca", "2i", 0.2611, 0.7703, 0.5189], ["Ca", "2i", 0.2706, 0.5191, 0.9274], ["Ti", "2i", 0.284, 0.1523, 0.7435], ["N", "2i", 0.0294, 0.2916, 0.8898], ["N", "2i", 0.1186, 0.1674, 0.5718], ["N", "2i", 0.482, 0.3649, 0.696], ["N", "2i", 0.487, 0.824, 0.8639]], "relaxed_in": "r²SCAN", "starting_structure": "a measured one from the Crystallography Open Database"}, "ground_state": {"method": "r²SCAN", "program": "our DFT code", "energy_above_hull_meV_per_atom": 0, "magnetic_order": "none"}, "notes_on_the_results": {"notes": ["VASP then ran HSE06 on two of the defect's structures and on the perfect cell, with the atoms held. Those are the states that were stable in r²SCAN or might become so, and the hybrid hasn't tested any other charge. The valence-band top is the perfect cell's highest level, moved by r²SCAN's step from its k-point to the true top, and the gap of 2.5 eV is HSE06's by our DFT code.", "As the Fermi level rises through the gap, the defect's charge seems to go from +1 to −1. (+1/−1) isn't settled: at a charge of 0, the search for a trapped electron found only one that has at most a quarter of its orbital on any one atom, and whose depth this method can't give. Such a carrier can still be a small polaron that one atom shares with its neighbours. By r²SCAN or r²SCAN+rVV10, with the self-interaction taken out, most that we examined had over two thirds of their orbital on seven atoms. Whatever that state's energy, the charges +1 and −1 cross 1.51 eV above the valence-band top and 0.97 eV below the conduction-band bottom, so the donor level is at least that deep. The charge of −1 may not be stable at all, since the state at a charge of 0 may lie lower.", "Counting from the valence-band top, the study from r²SCAN's energies, in the same gap, has (+1/−1) unsettled at 1.40 eV.", "At a charge of +1, it has 1 N at 1.04 Å. At a charge of −1, it has 4 Ca at 2.21 to 2.27 Å.", "HSE06 often makes so wide a gap too narrow, by a few tenths of an eV or, in the widest, by over 2 eV, so levels may lie further from one edge or both than is given, and one just inside the true gap may be missed."]}, "run_times": {"this_property": ["Our DFT code, r²SCAN single point (18 atoms, 32 k-points): 10 s on 4 vCPUs (AMD EPYC).", "Our DFT code, HSE06 single point (18 atoms, 32 k-points): 2.0 min on 16 vCPUs (AMD EPYC).", "Our DFT code, r²SCAN single point with band energies (18 atoms, 75 k-points, bands at 4 k-points): 7 s on 16 vCPUs (AMD EPYC).", "Our DFT code, r²SCAN DFPT Γ-point phonons, permittivity and Born charges with their ground state (18 atoms, 60 k-points, further k-points of its own for the field's response): 84 s on 16 vCPUs (AMD EPYC).", "pydefect, finite-size charge corrections, 20 runs: 1 to 3 s each on 4 vCPUs, summing to 39 s.", "Its runs, timed or not, include those on the perfect crystal, and the semilocal search for the defect's structures."]}}